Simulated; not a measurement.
{"formula": "MgGeSb2", "space_group": "I-42d", "property": "electronic permittivity and Born charges", "method": {"name": "HSE06 perturbation theory, with the ions held, on the structure from r²SCAN+rVV10", "program": "dft", "known_error": "In our tests of HSE06 on 19 crystals without moments, the electronic permittivity was typically 2% from the measured one, and at worst 35% too low."}, "notes": ["Those differ slightly, which adds to the error of any difference between the runs, and can by itself fail a check.", "The structure's stability wasn't tested in HSE06.", "The values leave out spin–orbit coupling.", "The remaining notes are on the crystal's structure and ground state.", "Without spin–orbit coupling, a narrow gap in r²SCAN+rVV10 of a compound of Sb, Te, Hg or Tl can be too wide as well as too narrow.", "With spin–orbit coupling a gap in r²SCAN+rVV10 is usually too narrow, so it needn't be nearer the real one than the gap without."], "caution": "Some of these results are doubtful; see the notes after them.", "structure": {"cell": {"a": 6.41, "c": 12.089}, "sites": [["Mg", "4a", 0, 0, 0], ["Ge", "4b", 0, 0, 0.5], ["Sb", "8d", 0.2717, 0.25, 0.125]], "relaxed_in": "r²SCAN+rVV10", "starting_structure": "a calculated one from the Alexandria database"}, "values": {"electronic_permittivity": null, "refractive_index": null, "principal_refractive_indices": null, "birefringence": null, "reflectance_below_the_gap": null, "electronic_polarisability_Å3_per_formula_unit": null, "electronic_permittivity_tensor": null, "born_charges_e": null}, "ground_state": {"method": "r²SCAN+rVV10", "program": "dft", "energy_above_hull_meV_per_atom": 94, "magnetic_order": "none"}, "notes_on_the_results": {"notes": ["The numbers that follow are only as calculated, and are too unsure to count as results. The response to a field didn't converge with the k-points of our usual mesh, and no finer one was run.", "Electronic permittivity ε∞, with the ions held: 10.25 in the plane of a and b and 11.08 along c, with a mean of 10.53. Well below the gap and above the vibrations, the mean gives a refractive index of 3.245, and the birefringence is 0.126, with the higher index for a field along c.", "Born charges in e, as means over directions: Mg +1.79 (principal values +1.43, +1.97 and +1.97), Ge +1.39, Sb −1.59 (principal values −2.19, −1.69 and −0.89).", "Where the gap without exact exchange is narrow or closed, as it is here, HSE06's electronic permittivity can be far off."]}, "run_times": {"this_property": ["HSE06 single point (8 atoms, 32 k-points): 22 s on 16 vCPUs (AMD EPYC).", "HSE06 DFPT permittivity and Born charges with their ground state (8 atoms, 32 k-points): 19 min on 16 vCPUs (AMD EPYC).", "r²SCAN DFPT permittivity and Born charges with their ground state (8 atoms, 32 k-points): 2.0 min on 4 vCPUs (AMD EPYC).", "r²SCAN DFPT permittivity and Born charges with their ground state (8 atoms, 147 k-points, further k-points of its own for the field's response): 42 s on 16 vCPUs (AMD EPYC).", "Together these used 5.4 vCPU-hours."]}}